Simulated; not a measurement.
{"formula": "Ba2ZrW2N6", "space_group": "R-3m", "property": "effective masses", "method": {"name": "r²SCAN without spin–orbit coupling or phonons, as the bare bands' conductivity masses, averaged over each edge's carriers at 300 K", "program": "The DFT code and BoltzTraP2 26.3.1", "known_error": "In our tests against HSE06 with spin–orbit coupling, r²SCAN's mean masses were 8% off for the electrons of 12 semiconductors and 13% off for the holes of nine, which were mostly too light."}, "notes": ["A carrier's mass is the harmonic mean over directions.", "The distance to the next band is the least at one k-point, among the states within 0.1 eV of the edge.", "Coordinates of k are in the reciprocal axes of the conventional cell.", "The remaining notes are on the crystal's structure and ground state.", "The gap in r²SCAN is typically 20 to 30% too narrow, by our tests."], "values": {"electron_mass_mₑ": 0.46, "electron_masses_by_direction_mₑ": {"in the ab plane": 0.52, "along c": 0.38}, "electron_density_of_states_mass_mₑ": 0.99, "effective_density_of_conduction_states_at_300_K_per_cm3": 2.5e+19, "conduction_bottom_at": "zone-boundary point k = (0.5, 0, 0.5)", "distance_to_the_next_conduction_band_eV": 1.55, "hole_mass_mₑ": 1.2, "hole_masses_by_direction_mₑ": {"in the ab plane": 0.85, "along c": 4.5}, "hole_density_of_states_mass_mₑ": 1.4, "effective_density_of_valence_states_at_300_K_per_cm3": 4.1e+19, "valence_top_at": "Γ", "distance_to_the_next_valence_band_eV": 0.37}, "structure": {"cell": {"a": 6.132, "c": 18.207}, "sites": [["Ba", "6c", 0, 0, 0.2268], ["Zr", "3a", 0, 0, 0], ["W", "6c", 0, 0, 0.4266], ["N", "18h", 0.1653, 0.8347, 0.0726]], "relaxed_in": "r²SCAN", "starting_structure": "a calculated one from the Alexandria database"}, "ground_state": {"method": "r²SCAN", "program": "dft", "energy_above_hull_meV_per_atom": 39, "magnetic_order": "none"}, "run_times": {"this_property": ["r²SCAN single point with band energies, 2 runs (11 atoms, 4×4×4 k-mesh): 10 s (bands at 40 k-points) and 13 s (bands at 73 k-points) on 4 vCPUs (AMD EPYC).", "r²SCAN single point with band energies, 4 runs (11 atoms, 4×4×4 k-mesh): from 7 s (bands at 181 k-points) to 10 s (bands at 320 k-points) on 16 vCPUs (AMD EPYC), summing to 36 s.", "BoltzTraP2, band interpolation and Boltzmann transport (11 atoms, 3 bands, 482 irreducible k-points): 28 s on 4 vCPUs (AMD EPYC).", "Together these used 13 vCPU-minutes."]}}